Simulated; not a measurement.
{"formula": "CaCoP", "space_group": "P2_13", "property": "electric field gradients and quadrupole couplings", "method": {"name": "r²SCAN", "program": "dft", "known_error": "In our tests on 74 crystals, 83 quadrupole couplings of various elements lay typically 10% from the measured ones, and within 25% four times in five, though small ones can be far off."}, "notes": ["The gradients are for atoms at rest. Vzz is the tensor's principal value of largest size. A coupling is the size of eQVzz/h, for the isotope's tabulated quadrupole moment Q (Stone, IAEA, INDC(NDS)-0833, 2021).", "The remaining notes are on the crystal's structure and ground state.", "r²SCAN puts the magnetic metals Cr, Fe and Co too low in energy beside many of their compounds, so one that has been made can seem unstable, most of all where that element is among its competing phases."], "caution": "Some of these results are doubtful; see the notes after them.", "values": {"sites": {"Ca": {"Vzz_1e21_V_per_m2": -0.25, "asymmetry": 0.0, "isotope": "43Ca", "quadrupole_coupling_size_MHz": 0.245, "highest_NQR_line_MHz": 0.052}, "Co": {"Vzz_1e21_V_per_m2": -0.62, "asymmetry": 0.0, "Vzz_axis": "along ⟨111⟩", "isotope": "59Co", "quadrupole_coupling_size_MHz": 6.33, "highest_NQR_line_MHz": 1.36}, "P": {"Vzz_1e21_V_per_m2": 3.38, "asymmetry": 0.0}}}, "structure": {"cell": {"a": 5.927}, "sites": [["Ca", "4a", 0.1226, 0.1226, 0.1226], ["Co", "4a", 0.4092, 0.4092, 0.4092], ["P", "4a", 0.8375, 0.8375, 0.8375]], "relaxed_in": "r²SCAN", "starting_structure": "a calculated one from the Open Quantum Materials Database"}, "ground_state": {"method": "r²SCAN", "program": "dft", "energy_above_hull_meV_per_atom": 111, "magnetic_order": "none"}, "notes_on_the_results": {"notes": ["Among the atoms of Co, Vzz lies along 4 different directions.", "By Löwdin's projections, Co's d orbitals hold 8.09 electrons, and dxy + dx²−y² − (dxz + dyz)/2 − dz² is −0.43, with z along the axis of Vzz. These counts move charge from anions to cations, so they compare only between sites with like neighbours, and to about 0.03 electron. A positive imbalance makes Vzz more positive, but uneven p orbitals, which aren't counted, often outweigh it.", "At Ca and P, a coarser mesh of k-points may change the gradient by up to a quarter, or by 0.04 × 10²¹ V/m² where it is small.", "The remaining notes are on the crystal's structure and ground state.", "Another structure of this formula, one from Alexandria in space group P4/nmm, lies 23 meV per atom below the crystal."]}, "run_times": {"this_property": ["r²SCAN single point with electric field gradients (12 atoms, 1,024 k-points): 10 s on 16 vCPUs (AMD EPYC).", "r²SCAN single point with electric field gradients (12 atoms, 432 k-points): 21 s on 4 vCPUs (AMD EPYC).", "r²SCAN single point (12 atoms, 432 k-points): 28 s on 4 vCPUs (AMD EPYC).", "Together these used 5.9 vCPU-minutes."]}}